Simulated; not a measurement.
{"formula": "LaB2C2", "space_group": "P4/mbm", "property": "optical response and colour of a metal", "method": {"name": "r²SCAN", "program": "dft", "known_error": "In our tests on 21 metals, its reflectance near 633 nm missed the measured one by 4 percentage points in the median, but by 19 to 28 in copper, TiN and AuAl₂, and in an earlier test by 38 in VN."}, "notes": ["The spectrum is that of independent particles, without local fields or spin–orbit coupling. The free electrons' damping isn't calculated, but taken as 0.1 eV. The transitions between bands are smeared by 0.1 eV, and their lifetimes, which would smooth peaks and dips, are left out.", "A reflectance is a flat surface's at normal incidence, and the colour is that of its mirror reflection in daylight. They and ε are means over polarisations. The film is free-standing and has that mean ε, and the sunlight is AM1.5G. The sphere is far smaller than the wavelength, and a value for a range is a mean over photon energy. The dip is the lowest clear local minimum from 390 to 750 nm, and its place is only rough.", "r²SCAN misplaces the f levels of La, so the transitions from or to them are unreliable.", "The lowest plasmon is taken as the first energy at which ε₁ rises through zero with an ε₂ under 2, or under 5 if that zero is sharp. The strongest peak of energy loss can lie far higher."], "structure": {"cell": {"a": 5.389, "c": 4.004}, "sites": [["La", "2a", 0, 0, 0], ["B", "4h", 0.1378, 0.6378, 0.5], ["C", "4h", 0.339, 0.839, 0.5]], "relaxed_in": "r²SCAN", "starting_structure": "a measured one from the Crystallography Open Database"}, "values": {"unscreened_plasma_energy_of_free_electrons_eV": 4.7, "least_unscreened_plasma_energy_over_polarisations_eV": 3.6, "polarisation_of_plasmon_and_onset": "across c", "lowest_plasmon_eV": 1.54, "interband_onset_eV": null, "width_of_clear_window_above_plasmon_eV": 0.0, "reflectance_percent": {"450 nm": 24, "550 nm": 22, "633 nm": 27, "650 nm": 25}, "permittivity_at_633_nm": {"ε1": 3.5, "ε2": 5.9}, "dip_in_reflectance": {"wavelength_nm": 740, "reflectance_percent": 21}, "interband_ε2": {"0.5 eV": 15, "0.75 eV": 3.2, "1 eV": 1.9, "1.25 eV": 4.5, "1.5 eV": 2.9, "2 eV": 5.9, "3 eV": 5.3, "5 eV": 5.7}, "colour_CIELAB": {"L*": 56, "a*": 7, "b*": 0, "C*": 7}, "sunlight_absorbed_by_an_opaque_piece_percent": 57, "daylight_through_a_10_nm_film_percent": 61, "width_of_hyperbolic_range_eV": 0.0, "absorption_of_a_small_sphere_in_water_um2_per_um3": {"400 to 700 nm": 16, "700 to 1350 nm": 20}, "mean_interband_ε2_from_800_to_2500_nm": 4.0}, "ground_state": {"method": "r²SCAN", "program": "dft", "energy_above_hull_meV_per_atom": 0, "magnetic_order": "none"}, "notes_on_the_results": {"notes": ["The free electrons' plasma energy is 4.70 eV (5.2 across c and 3.6 along c). The plasmon is given for light polarised across c, where the crystal conducts best. With the transitions between bands, the lowest plasmon lies at 1.54 eV, where that polarisation's ε₁ rises through zero and ε₂, with the free electrons' part, is 2.5. With such a loss a zero counts only if its width is under a fifth of its energy, and this one's is 0.27 eV, which depends on the assumed damping. By axis, the lowest plasmons are: 1.54 eV across c and none under 8 eV (a zero at 1.10 eV is too damped) along c.", "Up to 8 eV, the mean ε₂ of the transitions between bands has local peaks of 4.7 at 1.3 eV, 5.9 at 2.0 eV, 7.8 at 3.6 eV and 7.8 at 6.8 eV. For light polarised across c, the ε₂ of the transitions between bands is already over 1 at 0.3 eV, the lowest energy that is looked at, so no onset is given. But it falls under 1 higher up. Counting only energies below 5 eV, it stays there longest from 0.90 eV, and that stretch ends at 1.41 eV. It is over 1 at the plasmon, so no clear window, in which it would stay under 1, opens there.", "At 633 nm, depending on the polarisation, it reflects 28% across c and 25% along c, a contrast of 3 points.", "Between 0.5 and 5 eV, a small sphere of it in water absorbs with its most prominent peak at 1.39 eV, where its cross-section for each volume is 57 μm² per μm³ and ε is −3.4 + 1.9i for the polarisation that absorbs most. The sphere's plasmon needs ε₁ near −3.5 and a small ε₂.", "From 7.69 eV to 8 eV, the highest that is looked at, ε₁ is negative for one polarisation and positive for another, and that is the widest of several such stretches. But to count as hyperbolic it has to be larger in size than ε₂ in both, and no such range is 0.05 eV wide. Within that stretch it comes nearest at 7.97 eV, where ε is 0.44 + 6.4i across c and −0.36 + 5.7i along c."]}, "run_times": {"this_property": ["r²SCAN single point with independent-particle optics (10 atoms, 504 k-points, 63 empty bands): 6.2 min on 4 vCPUs (AMD EPYC)."]}}